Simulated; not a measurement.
{"title": "B (adatom) + Si (top layer) → B (top layer) + Si (adatom), on Si₀.₇₅Ge₀.₂₅(001)-2×1, strained to the lattice of Si (−1.0%), with its path", "sort": "an adatom's exchange into the top layer", "process": "epitaxy on Si₀.₇₅Ge₀.₂₅ from the vapour, or its doping, pretreatment or contamination", "equation": "B (adatom) + Si (top layer) → B (top layer) + Si (adatom)", "surface": "Si₀.₇₅Ge₀.₂₅(001)-2×1, strained to the lattice of Si (−1.0%): rows of dimers, eight to a cell. It is clean. Before the step it holds one adatom, in the lowest place that was found outside the top layer. The displaced atom ends wherever the lowest path that was found leaves it, which needn't be its own lowest place.", "series": [{"series": "an adatom's exchange into the top layer, as the crystal changes (dopant: B; face: (001)-2×1; cover: none; strain: that of growth on Si)", "what_changes": "the crystal", "here": "Si₀.₇₅Ge₀.₂₅"}, {"series": "an adatom's exchange into the top layer, as the dopant changes (crystal: Si₀.₇₅Ge₀.₂₅; face: (001)-2×1; cover: none; strain: that of growth on Si)", "what_changes": "the dopant", "here": "B"}], "method": {"slab": "The slab has 7 atomic layers, and was built, before its strain, at the weighted mean of the r²SCAN+rVV10 lattice constants of Si and Ge. Its atoms are in one fixed random arrangement, apart from the site's, and other arrangements would give other values. Its lowest two layers are held, as is the underside's ending of H. The top's reconstruction and cover were chosen, and weren't tested against others. For this record DFT relaxed all but the 64 held atoms of the slab's 145 (BGe₂₇Si₈₅H₃₂), in a periodic cell of 15.37 by 15.37 Å at 90° (2.36 nm²) that is 22.5 Å high.", "dft": "Plane-wave PAW DFT in our DFT code, with a cutoff of 510 eV (around which the plane waves fade out), the single k-point (0.25, 0.25), Gaussian smearing of 0.02 eV and a dipole correction. Structures were converged on r²SCAN+rVV10's own forces, to 0.03 eV/Å unless a doubt says otherwise, by our optimiser, in which a learned potential only chooses the next point. Each energy is then a single point with a search for lower electronic states, magnetic ones included. The values in HSE06-D3(BJ), rev-vdW-DF2 and RPBE are such single points on r²SCAN+rVV10's structures, and not those methods' own minima or saddles. RPBE has no dispersion term, so can put a state that dispersion binds, as it does a large adsorbed molecule, far too high.", "search": "Paths were searched with the potential PET-MAD (PET-MAD-S 1.6, learned from r²SCAN without spin), with D3(BJ) added. It relaxed 28 chains of images to 7 given ends, and found 28 paths, repeats included. 5 of the lowest paths were then tried in DFT. The record gives one that runs downhill from the gas if there is one, and otherwise the lowest, preferring those without side reactions. Each saddle has a negative curvature in DFT, and was followed down on both sides. A lower path, or another reaction altogether, may exist.", "zero_point_terms": "They are harmonic, from the vibrations of 6 atoms at and around the reacting bonds, with all the others held. Each is for r²SCAN+rVV10's own states, and needn't suit a method whose value is between others. ", "warnings": "The optimiser's points go through the program's interface for dynamics, which can warn of a trajectory's energy whenever the search jumps to an unrelated structure. A real change of electronic state at a given structure shows against its single point, and is then listed as a doubt."}, "known_errors": ["This sort of step hasn't been checked against measurements. Where 17 of our saddles' energies from the gas were set against experiments, mostly for small molecules on silicon and metals, r²SCAN+rVV10 was off by 0.38 eV on average (70% of their mean size), and too low in 16. On the same structures the error was 0.30 eV (55%) in rev-vdW-DF2, 0.28 eV (51%) in RPBE.", "In 94 random steps of this kind, a second search with two to four times the tries found a path more than 0.1 eV lower, or one with no barrier, in 6, where barriers averaged 1.0 eV. Six slower ones hadn't ended, and neither search can find a mechanism that wasn't among its routes.", "On our structures, mostly of non-metals, VASP's single points repeated 133 of r²SCAN+rVV10's barriers to 0.008 eV on average (1% of their mean size), and 159 reaction energies to 0.012 eV (1%). A finer k-mesh moved such values by under 0.01 eV on average (under 1%), and by 0.17 eV at most.", "Energies are electronic ones, extrapolated to no smearing, with no zero-point, thermal or entropy terms and no spin–orbit coupling. They hold for this slab and coverage, and the slab's size wasn't varied for this case."], "doubts": ["Some of these results are doubtful; see the notes after them."], "reacting_bonds": {"site_and_mechanism": "the B adatom takes a top Si atom's place, and pushes it out onto the surface"}, "outcome": "One saddle was found on the path.", "values": [{"quantity": "barrier", "definition": "The energy of the saddle less that of the surface before the step. The path itself starts 0.03 eV above the latter, and no barrier between those two was calculated.", "eV": {"r²SCAN+rVV10": 1.05, "HSE06-D3(BJ)": 0.95, "rev-vdW-DF2": 0.86, "RPBE": 0.87}, "agreement": "The slab's 3 methods with dispersion span 0.19 eV, or 18% of r²SCAN+rVV10's value.", "zero_point_term_to_add_eV": {"r²SCAN+rVV10": -0.03}}, {"quantity": "reverse barrier", "definition": "The energy of the saddle less that of the path's end.", "eV": {"r²SCAN+rVV10": 1.34, "HSE06-D3(BJ)": 1.26, "rev-vdW-DF2": 1.3, "RPBE": 1.34}, "agreement": "The slab's 3 methods with dispersion span 0.08 eV, or 6% of r²SCAN+rVV10's value.", "zero_point_term_to_add_eV": {"r²SCAN+rVV10": -0.02}}, {"quantity": "reaction energy", "definition": "The energy of the path's end less that of the surface before the step. It's negative where the step releases energy. The product is the minimum in which this path ends, and may not be the lowest.", "eV": {"r²SCAN+rVV10": -0.29, "HSE06-D3(BJ)": -0.32, "rev-vdW-DF2": -0.44, "RPBE": -0.47}, "agreement": "The slab's 3 methods with dispersion agree on the sign, and span 0.15 eV, or 52% of r²SCAN+rVV10's value. RPBE, without dispersion, has the same sign as r²SCAN+rVV10.", "zero_point_term_to_add_eV": {"r²SCAN+rVV10": -0.01}}, {"quantity": "reaction energy to the lowest product found", "definition": "The same equation's energy, to the lowest product of a separate search over sites and conformers, which a learned potential proposed and DFT relaxed. No path to that product was calculated. This case's series take this value. In it Si4 is bonded to B145, Si8 and Si20; B145 is bonded to Si3, Si4, Si20 and Ge32.", "eV": {"r²SCAN+rVV10": -0.49, "HSE06-D3(BJ)": -0.6, "rev-vdW-DF2": -0.62, "RPBE": -0.62}, "agreement": "The slab's 3 methods with dispersion agree on the sign, and span 0.13 eV, or 27% of r²SCAN+rVV10's value. RPBE, without dispersion, has the same sign as r²SCAN+rVV10."}], "rate_constants": {"about": "log₁₀ of rates in s⁻¹ over one saddle at one site, by harmonic transition-state theory. Each takes its method's energies, and r²SCAN+rVV10's quantum vibrations of the atoms that the zero-point terms cover, with those under 50 cm⁻¹ raised to that. The spread is that of the methods with dispersion. It isn't the whole error, since tunnelling, other paths, anharmonic motion and the other atoms' entropy are left out. None is given where a barrier is too low for the theory, or from a molecule that the method binds by under 3kT. They haven't been checked against measurements, and aren't rates of growth or etching.", "tables": [{"of": "From the surface before the step over the saddle.", "rates": [{"celsius": 400, "log10_per_second": {"r²SCAN+rVV10": 5.5, "HSE06-D3(BJ)": 6.2, "rev-vdW-DF2": 6.9, "RPBE": 6.8}, "spread_in_decades": 1.4}, {"celsius": 600, "log10_per_second": {"r²SCAN+rVV10": 7.2, "HSE06-D3(BJ)": 7.8, "rev-vdW-DF2": 8.3, "RPBE": 8.3}, "spread_in_decades": 1.1}, {"celsius": 800, "log10_per_second": {"r²SCAN+rVV10": 8.4, "HSE06-D3(BJ)": 8.8, "rev-vdW-DF2": 9.3, "RPBE": 9.2}, "spread_in_decades": 0.9}, {"celsius": 1000, "log10_per_second": {"r²SCAN+rVV10": 9.1, "HSE06-D3(BJ)": 9.5, "rev-vdW-DF2": 9.9, "RPBE": 9.8}, "spread_in_decades": 0.8}]}, {"of": "Backwards from the path's end over the saddle. ", "rates": [{"celsius": 400, "log10_per_second": {"r²SCAN+rVV10": 3.1, "HSE06-D3(BJ)": 3.6, "rev-vdW-DF2": 3.4, "RPBE": 3.0}, "spread_in_decades": 0.5}, {"celsius": 600, "log10_per_second": {"r²SCAN+rVV10": 5.4, "HSE06-D3(BJ)": 5.8, "rev-vdW-DF2": 5.6, "RPBE": 5.3}, "spread_in_decades": 0.4}, {"celsius": 800, "log10_per_second": {"r²SCAN+rVV10": 6.8, "HSE06-D3(BJ)": 7.2, "rev-vdW-DF2": 7.0, "RPBE": 6.8}, "spread_in_decades": 0.4}, {"celsius": 1000, "log10_per_second": {"r²SCAN+rVV10": 7.8, "HSE06-D3(BJ)": 8.1, "rev-vdW-DF2": 8.0, "RPBE": 7.8}, "spread_in_decades": 0.3}]}]}, "notes": ["HSE06-D3(BJ)'s values are less sure, since the program warned of the surface before the step, the saddle and the path's end (dispersion reference change)."], "states": {"about": "All of these are r²SCAN+rVV10's, unless a key names another method. An atom's number is its place in the cell, and a bonded neighbour is any atom within about 1.3 times the sum of the covalent radii, which at a saddle can be a mere contact. Energies count from the surface before the step, with any arriving gas far away. An imaginary wavenumber is from DFT's curvature along a direction that the optimiser's model gave, so its size is a lower limit. Bader's charges are left out where their basins were doubtful, and on a slab with covalent bonds between like atoms, where their signs can mislead. Löwdin's are on another scale, and are too positive by the electrons that their orbitals miss, as their mean shows. Atoms' moments are Hirshfeld's. A slab's gap and edges are those of the whole thin slab at its k-points, surface states and underside included, so they aren't the material's own. Those points omit Γ, so they can overstate even the slab's gap, and serve only to compare states. The dipole is the whole cell's, and is positive where its positive end is on top.", "in_order": [{"state": "the surface before the step", "is": "a minimum", "energy_eV": 0.0, "bonded_neighbours_Å": {"B145": "Si8 1.92, Si4 1.94, Si20 2.11", "Si4": "B145 1.94, Si3 2.39, Si20 2.44, Ge32 2.44"}, "loewdin_charges_e": {"B145": -0.35, "Si4": 0.25, "mean of all atoms": 0.04}, "moments_muB": {"cell": 1.0, "Si3": 0.56}, "gap_eV": {"r²SCAN+rVV10": 0.52, "HSE06-D3(BJ)": 0.87}, "band_edges_from_the_vacuum_eV": {"r²SCAN+rVV10": {"highest_filled": -5.22, "lowest_empty": -4.7}, "HSE06-D3(BJ)": {"highest_filled": -5.34, "lowest_empty": -4.48}}, "dipole_e_Å": -0.3}, {"state": "the path's start", "is": "a minimum", "energy_eV": 0.03}, {"state": "the saddle", "is": "a saddle", "energy_eV": 1.05, "imaginary_wavenumber_per_cm": 208, "bonded_neighbours_Å": {"B145": "Si20 1.89, Si4 1.93, Si8 2.41", "Si4": "B145 1.93, Si3 2.31, Ge32 2.55"}, "loewdin_charges_e": {"B145": -0.33, "Si4": 0.12, "mean of all atoms": 0.04}, "moments_muB": {"cell": 1.0, "Si8": 0.44}, "gap_eV": {"r²SCAN+rVV10": 0.54, "HSE06-D3(BJ)": 0.85}, "dipole_e_Å": -0.31, "other_bonds_since_the_reactants": "Si4–Si20 parted"}, {"state": "the path's end", "is": "a minimum", "energy_eV": -0.29, "bonded_neighbours_Å": {"B145": "Si4 1.99, Si20 2.00, Si3 2.11, Ge32 2.10", "Si4": "B145 1.99, Si16 2.53, Si3 2.55, Ge32 2.62"}, "loewdin_charges_e": {"B145": -0.66, "Si4": 0.31, "mean of all atoms": 0.04}, "moments_muB": {"cell": 1.0, "Si3": 0.32, "Si4": 0.17}, "gap_eV": {"r²SCAN+rVV10": 0.49, "HSE06-D3(BJ)": 0.8}, "dipole_e_Å": -0.22, "other_bonds_since_the_reactants": "Si3–B145, Si4–Si16 and Ge32–B145 formed, and Si4–Si20 and Si8–B145 parted"}]}, "structures": {"about": "Positions in Å of the reacting groups and the atoms that hold them, with the vacuum along +z. The slab is periodic in its plane, so two bonded atoms may be printed a cell apart. The minima and saddles are r²SCAN+rVV10's.", "the path's start": "Si3 8.47 0.02 14.76; Si4 10.78 0.17 15.21; Si8 10.74 3.68 15.23; Si16 10.54 -3.88 14.74; Si20 11.42 1.95 13.64; Ge32 11.51 -1.81 13.99; B145 11.41 1.94 15.70", "the saddle": "Si3 8.53 -0.08 14.84; Si4 10.53 -0.36 15.97; Si8 10.66 3.65 15.06; Si16 10.48 -3.94 14.69; Si20 11.57 2.14 13.47; Ge32 11.36 -1.82 14.05; B145 11.02 1.27 15.06", "the path's end": "Si3 8.77 -0.21 14.84; Si4 10.68 -1.35 16.10; Si8 10.59 3.78 14.79; Si16 10.46 -3.60 14.96; Si20 11.44 1.76 13.91; Ge32 11.41 -1.76 13.61; B145 10.86 -0.01 14.64"}, "notes_on_the_results": {"doubts": ["The program warned of the lowest product in HSE06-D3(BJ) (dispersion reference change)."]}, "run_times": ["relaxations with the learned potential PET-MAD and D3(BJ), 5 runs (145 atoms): 93 to 591 s each on 8 vCPUs (Intel Xeon).", "r²SCAN+rVV10 relaxation in our DFT code, with the learned potential PET-MAD choosing the steps, 10 runs (145 atoms): 260 to 910 s each on 16 vCPUs (AMD EPYC, Intel Xeon).", "r²SCAN+rVV10 single point in our DFT code, with a search for lower electronic states, 13 runs (145 atoms): 141 to 519 s each on 16 vCPUs (AMD EPYC, Intel Xeon).", "search for the step's paths with the learned potential PET-MAD and D3(BJ) (145 atoms): 2,122 s on 16 vCPUs (AMD EPYC).", "r²SCAN+rVV10 search for saddles and their ends in our DFT code, with the learned potential PET-MAD choosing the steps (145 atoms): 9,742 s on 16 vCPUs (AMD EPYC).", "rev-vdW-DF2 single point in our DFT code, with a search for lower electronic states, 2 runs (145 atoms): 125 to 145 s each on 16 vCPUs (AMD EPYC).", "RPBE single point in our DFT code, with a search for lower electronic states, 2 runs (145 atoms): 103 to 137 s each on 16 vCPUs (AMD EPYC).", "HSE06-D3(BJ) single point in our DFT code, with a search for lower electronic states (145 atoms): 27 s on one H200.", "rev-vdW-DF2 single points on 2 structures in our DFT code, with a search for lower electronic states (145 atoms): 376 s on 16 vCPUs (AMD EPYC).", "RPBE single points on 2 structures in our DFT code, with a search for lower electronic states (145 atoms): 231 s on 16 vCPUs (AMD EPYC).", "HSE06-D3(BJ) single points on 2 structures in our DFT code, with a search for lower electronic states (145 atoms): 1,778 s on 16 vCPUs (Intel Xeon).", "r²SCAN+rVV10 force constants by finite differences in our DFT code, 3 runs (145 atoms): 1,484 to 2,268 s each on 16 vCPUs (AMD EPYC, Intel Xeon).", "HSE06-D3(BJ) single point in our DFT code, with a search for lower electronic states (145 atoms): 820 s on 16 vCPUs (AMD EPYC)."]}